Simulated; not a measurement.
{"property": "core-level binding energies and their shifts (XPS)", "surface": "bare Mo(110)", "species": "SiH2(NEt2)2 (bis(diethylamino)silane), after a reaction on the surface. It is split into C8H21N2Si (bonded to the surface's Mo) and H (bonded to the surface's Mo). Within the adsorbate 1 C–H bond opened.", "structure_from": "r²SCAN+rVV10 in our DFT code relaxed it, after a search with a learned potential. That search was for the whole adsorbate and met this product on the way, so other products may lie lower, and the barrier to it wasn't calculated. In that functional it lies at -4.10 eV from the clean slab and the free adsorbate.", "series": ["Core levels of the products of the adsorption of the disubstituted silanes, SiH2X2, on bare Mo(110), changing the group X", "Core levels of the products of the adsorption of SiH2(NEt2)2 on the close-packed faces of bare metals, changing the metal", "Core levels of the products of the adsorption of SiH2(NEt2)2 on the metals, nitrides and oxides that meet in selective deposition, changing the surface"], "slab": "The slab was cut from the bulk crystal, with 4 atomic layers. The lowest 2 are held at the bulk's places. Its pattern was then repeated in a wider cell. Here its cell has 88 Mo, Si, 22 H, 8 C and 2 N in all, on 1.54 nm², which makes 0.65 of the added species per nm².", "definition": "A binding energy is the energy that takes one electron out of that atom's core shell, with the other electrons relaxed and the nuclei held, as in the main line of an X-ray photoelectron spectrum (XPS). It counts from the Fermi level. For a shift from a gas, the clean face's work function is added. A shift is this line less the other, so that a positive one is a higher binding energy. Its initial-state part is the change in the depth of the shell's Kohn–Sham level without a hole, and its final-state part is the rest, which is negative where the hole is better screened. Satellites, multiplets and vibrations are left out.", "method": "Plane-wave PAW DFT in VASP 6.6.1, in r²SCAN, RPBE and PBEsol, all on that one structure, with a cutoff of 450 eV, real-space projectors, Gaussian smearing of 0.15 eV, a shifted 3×3 mesh, and the Coulomb kernel cut off across the vacuum. The PAW files are Mo_sv, Si_GW, H, C and N_GW. Each energy is the difference of two self-consistent total energies, with and without the hole (ΔSCF). The hole is spherical and has no spin, and the rest of the core is frozen. The runs have no spin. The electron goes to the Fermi level. Our own classical correction, for a charge and its mirror image with the calculated dipole, takes out the repulsion of the hole's periodic images. Charges are Bader's, from critic2, and count the hole's own. They're only a rough guide to a shift, since a hole makes its atom's basin swell, and the border between two atoms of one element moves easily. So a species' gain of Bader electrons overstates what the hole draws from the slab, most of all where its atom is bonded to the surface. A bond here is a distance within about 0.4 Å of the sum of two covalent radii. For H that is 0.3 Å, but one of the species' that bridges to the surface stays bonded until it's about a fifth further off than in the free molecule.", "scale": "The calculation gives only differences, so each functional is made to match one measured line of each element, which no shift depends on: Si 2p3/2 at 107.1 eV in SiH4 gas (our estimate from the 107.3 eV that Ozaki et al., 2016 give for Si 2p, which we take for the doublet's centre); N 1s at 405.52 eV in NH3 gas (as given by Jana and Herbert, 2023); C 1s at 290.84 eV in CH4 gas (as given by Wang and Chong, 2025); Mo 3d5/2 at 227.9 eV from the Fermi level in molybdenum (as given by the X-Ray Data Booklet).", "known_errors": "Our lab check was on faces of metals, clean and with atoms or small molecules. r²SCAN missed 19 measured shifts of the substrate's own top atoms by 0.07 eV on average, or 20% of their mean size (RPBE by 0.06 eV and PBEsol by 0.06 eV), and by 0.1 at most, and had the right sign in 15 of the 15 of 0.2 eV or more. It missed 34 binding energies by 0.20 eV on average, or 0.05% (RPBE by 0.26 eV and PBEsol by 0.27 eV), and by 0.7 at most. In a change of those from one species or surface to another it missed by 0.29 eV, or 23% of the changes' mean size. That met our own marks. It had no case like this one, with such a species on this sort of substrate, so these values' errors may be larger. On the molecules by which we chose the PAW files, r²SCAN's shifts differed on average from those of all-electron PySCF, whose whole core relaxes, by 0.18 eV for Si (7%; 6 molecules; 0.11 eV in the final-state part alone), 0.04 eV for N (1%; 8 molecules; 0.02 eV in the final-state part alone), 0.05 eV for C (1%; 10 molecules; 0.03 eV in the final-state part alone) and 0.17 eV for Mo (3%; 4 molecules; 0.04 eV in the final-state part alone). In tests on Al, Cu or Ru, a line moved by 0.02 eV on average and 0.07 at most with the holes twice as far apart, at the same coverage (6 holes, in PBEsol); by 0.01 eV on average and 0.02 at most with a finer k-mesh (6 holes, in PBEsol); by 0.04 eV on average and 0.14 at most with a cutoff of 600 eV and exact projectors (6 holes, in r²SCAN). At the top of a tall species the holes' distance moved one by 0.11 eV. No thicker slab of a metal was tested. No shift of a surface species from a free molecule was checked against measurements, and such a one also has the error of the face's vacuum level. The lines are for this coverage, and include the field of the species in the other cells. In three PBEsol tests outside metals, a quarter of the coverage moved a line by 0.14 to 0.37 eV, or 14 to 27% of the species' change to the vacuum level. A line also depends on its structure: bonds 0.02 Å shorter moved one molecule's Hf 4f by 0.22 eV.", "substrate": {"about": "Its own lines are of a hole in a supercell of 64 atoms of the bulk crystal, at the slab's calculated lattice. The scales' crystals have lattices of their own, so even a pure metal's line can differ a little from the one that sets its scale.", "binding_energy_eV": {"Mo 3d5/2": {"r²SCAN": 227.9, "RPBE": 227.9, "PBEsol": 227.9}}, "clean_face's_work_function_eV": {"r²SCAN": 4.63, "RPBE": 4.45, "PBEsol": 4.74}, "work_function_with_the_species_in_r²SCAN_eV": 3.69}, "lines": [{"line": "Si 2p3/2", "atom": "Si1", "which_is": "Si in C8H21N2Si, bonded to 2 H and 2 N, and to 2 Mo of the surface", "atoms_like_it_with_itself": 1, "bond_lengths_ang": {"H": [1.7, 1.73], "N": [1.72, 1.86], "surface Mo": [2.51, 2.56]}, "height_over_the_clean_face's_outermost_heavy_atom_ang": 2.0, "binding_energy_eV": {"r²SCAN": 100.58, "RPBE": 100.58, "PBEsol": 100.56}, "shifts": [{"from": "free SiH2(NEt2)2's Si bonded to 2 H and 2 N", "eV": {"r²SCAN": -0.91, "RPBE": -1.0, "PBEsol": -0.76}, "initial-state_part_in_r²SCAN_eV": 1.86, "final-state_part_in_r²SCAN_eV": -2.77}], "in_r²SCAN": {"bader_charge_without_and_with_the_hole_e": [1.97, 1.25], "species'_gain_of_bader_electrons_with_the_hole": 0.97, "correction_for_the_hole's_images_already_included_eV": -0.01}}, {"line": "N 1s", "atom": "N2", "which_is": "N in C8H21N2Si, bonded to 2 C and Si, and to Mo of the surface", "atoms_like_it_with_itself": 1, "bond_lengths_ang": {"C": [1.48, 1.49], "Si": [1.86], "surface Mo": [2.22]}, "height_over_the_clean_face's_outermost_heavy_atom_ang": 2.3, "binding_energy_eV": {"r²SCAN": 398.74, "RPBE": 398.78, "PBEsol": 398.94}, "shifts": [{"from": "free SiH2(NEt2)2's N bonded to 2 C and Si", "eV": {"r²SCAN": -0.16, "RPBE": -0.26, "PBEsol": -0.03}, "initial-state_part_in_r²SCAN_eV": 2.6, "final-state_part_in_r²SCAN_eV": -2.76}], "in_r²SCAN": {"bader_charge_without_and_with_the_hole_e": [-1.44, -1.31], "species'_gain_of_bader_electrons_with_the_hole": 0.74, "correction_for_the_hole's_images_already_included_eV": -0.01}}, {"line": "C 1s", "atom": "C3", "which_is": "C in C8H21N2Si, bonded to H, N and C, and to 3 Mo of the surface", "atoms_like_it_with_itself": 1, "bond_lengths_ang": {"H": [1.13], "N": [1.48], "C": [1.53], "surface Mo": [2.46, 2.53, 2.57]}, "height_over_the_clean_face's_outermost_heavy_atom_ang": 2.0, "binding_energy_eV": {"r²SCAN": 285.22, "RPBE": 285.24, "PBEsol": 285.38}, "shifts": [{"from": "free SiH2(NEt2)2's C bonded to 2 H, N and C", "eV": {"r²SCAN": -1.31, "RPBE": -1.39, "PBEsol": -1.06}, "initial-state_part_in_r²SCAN_eV": 2.15, "final-state_part_in_r²SCAN_eV": -3.46}], "in_r²SCAN": {"bader_charge_without_and_with_the_hole_e": [-0.03, -0.8], "species'_gain_of_bader_electrons_with_the_hole": 0.73, "correction_for_the_hole's_images_already_included_eV": 0.0}}, {"line": "N 1s", "atom": "N4", "which_is": "N in C8H21N2Si, bonded to 2 C and Si", "atoms_like_it_with_itself": 1, "bond_lengths_ang": {"C": [1.46, 1.46], "Si": [1.72]}, "height_over_the_clean_face's_outermost_heavy_atom_ang": 3.6, "binding_energy_eV": {"r²SCAN": 398.16, "RPBE": 398.2, "PBEsol": 398.3}, "shifts": [{"from": "free SiH2(NEt2)2's N bonded to 2 C and Si", "eV": {"r²SCAN": -0.74, "RPBE": -0.84, "PBEsol": -0.66}, "initial-state_part_in_r²SCAN_eV": 1.19, "final-state_part_in_r²SCAN_eV": -1.93}], "in_r²SCAN": {"bader_charge_without_and_with_the_hole_e": [-1.54, -1.34], "species'_gain_of_bader_electrons_with_the_hole": 0.63, "correction_for_the_hole's_images_already_included_eV": -0.07}}, {"line": "C 1s", "atom": "C5", "which_is": "C in C8H21N2Si, bonded to 2 H, N and C", "atoms_like_it_with_itself": 2, "bond_lengths_ang": {"H": [1.09, 1.1], "N": [1.46], "C": [1.52]}, "height_over_the_clean_face's_outermost_heavy_atom_ang": 3.9, "binding_energy_eV": {"r²SCAN": 285.64, "RPBE": 285.64, "PBEsol": 285.6}, "shifts": [{"from": "free SiH2(NEt2)2's C bonded to 2 H, N and C", "eV": {"r²SCAN": -0.89, "RPBE": -0.99, "PBEsol": -0.84}, "initial-state_part_in_r²SCAN_eV": 0.83, "final-state_part_in_r²SCAN_eV": -1.72}], "in_r²SCAN": {"bader_charge_without_and_with_the_hole_e": [0.44, -0.73], "species'_gain_of_bader_electrons_with_the_hole": 0.51, "range_of_the_like_atoms'_initial-state_shifts_from_this_one_eV": [0.0, 0.26], "correction_for_the_hole's_images_already_included_eV": -0.08}}, {"line": "C 1s", "atom": "C6", "which_is": "C in C8H21N2Si, bonded to 2 H, N and C", "atoms_like_it_with_itself": 1, "bond_lengths_ang": {"H": [1.09, 1.09], "N": [1.49], "C": [1.52]}, "height_over_the_clean_face's_outermost_heavy_atom_ang": 3.4, "binding_energy_eV": {"r²SCAN": 285.91, "RPBE": 285.88, "PBEsol": 285.88}, "shifts": [{"from": "free SiH2(NEt2)2's C bonded to 2 H, N and C", "eV": {"r²SCAN": -0.62, "RPBE": -0.76, "PBEsol": -0.56}, "initial-state_part_in_r²SCAN_eV": 1.5, "final-state_part_in_r²SCAN_eV": -2.12}], "in_r²SCAN": {"bader_charge_without_and_with_the_hole_e": [0.38, -0.75], "species'_gain_of_bader_electrons_with_the_hole": 0.61, "correction_for_the_hole's_images_already_included_eV": -0.03}}, {"line": "C 1s", "atom": "C7", "which_is": "C in C8H21N2Si, bonded to 3 H and C", "atoms_like_it_with_itself": 2, "bond_lengths_ang": {"H": [1.09, 1.09, 1.1], "C": [1.52]}, "height_over_the_clean_face's_outermost_heavy_atom_ang": 4.0, "binding_energy_eV": {"r²SCAN": 284.64, "RPBE": 284.69, "PBEsol": 284.6}, "shifts": [{"from": "free SiH2(NEt2)2's C bonded to 3 H and C", "eV": {"r²SCAN": -0.93, "RPBE": -1.03, "PBEsol": -0.88}, "initial-state_part_in_r²SCAN_eV": 0.82, "final-state_part_in_r²SCAN_eV": -1.75}], "in_r²SCAN": {"bader_charge_without_and_with_the_hole_e": [0.0, -1.11], "species'_gain_of_bader_electrons_with_the_hole": 0.44, "range_of_the_like_atoms'_initial-state_shifts_from_this_one_eV": [0.0, 0.32], "correction_for_the_hole's_images_already_included_eV": -0.08}}, {"line": "C 1s", "atom": "C8", "which_is": "C in C8H21N2Si, bonded to 3 H and C", "atoms_like_it_with_itself": 2, "bond_lengths_ang": {"H": [1.09, 1.09, 1.11], "C": [1.52]}, "height_over_the_clean_face's_outermost_heavy_atom_ang": 3.1, "binding_energy_eV": {"r²SCAN": 284.67, "RPBE": 284.67, "PBEsol": 284.63}, "shifts": [{"from": "free SiH2(NEt2)2's C bonded to 3 H and C", "eV": {"r²SCAN": -0.9, "RPBE": -1.05, "PBEsol": -0.86}, "initial-state_part_in_r²SCAN_eV": 1.55, "final-state_part_in_r²SCAN_eV": -2.45}], "in_r²SCAN": {"bader_charge_without_and_with_the_hole_e": [-0.04, -1.13], "species'_gain_of_bader_electrons_with_the_hole": 0.51, "correction_for_the_hole's_images_already_included_eV": -0.02}}, {"line": "Mo 3d5/2", "atom": "Mo9", "which_is": "surface Mo bonded to 10 Mo, and to N and C of the species", "atoms_like_it_with_itself": 1, "bond_lengths_ang": {"Mo": "2.68 to 3.18", "species N": [2.22], "species C": [2.53]}, "height_over_the_clean_face's_outermost_heavy_atom_ang": 0.1, "binding_energy_eV": {"r²SCAN": 227.91, "RPBE": 227.88, "PBEsol": 227.88}, "shifts": [{"from": "the substrate's own line", "eV": {"r²SCAN": 0.01, "RPBE": -0.01, "PBEsol": -0.01}, "initial-state_part_in_r²SCAN_eV": 0.16, "final-state_part_in_r²SCAN_eV": -0.15}], "in_r²SCAN": {"bader_charge_without_and_with_the_hole_e": [0.36, -0.1], "correction_for_the_hole's_images_already_included_eV": 0.0}}, {"line": "Mo 3d5/2", "atom": "Mo10", "which_is": "surface Mo bonded to H and 10 Mo", "atoms_like_it_with_itself": 2, "bond_lengths_ang": {"H": [1.88], "Mo": "2.64 to 3.17"}, "height_over_the_clean_face's_outermost_heavy_atom_ang": 0.0, "binding_energy_eV": {"r²SCAN": 227.67, "RPBE": 227.66, "PBEsol": 227.66}, "shifts": [{"from": "the substrate's own line", "eV": {"r²SCAN": -0.23, "RPBE": -0.24, "PBEsol": -0.24}, "initial-state_part_in_r²SCAN_eV": -0.12, "final-state_part_in_r²SCAN_eV": -0.11}], "in_r²SCAN": {"bader_charge_without_and_with_the_hole_e": [0.1, -0.34], "range_of_the_like_atoms'_initial-state_shifts_from_this_one_eV": [0.0, 0.14], "correction_for_the_hole's_images_already_included_eV": 0.0}}, {"line": "Mo 3d5/2", "atom": "Mo11", "which_is": "surface Mo bonded to H and 10 Mo, and to Si of the species", "atoms_like_it_with_itself": 2, "bond_lengths_ang": {"H": [1.81], "Mo": "2.67 to 3.16", "species Si": [2.51]}, "height_over_the_clean_face's_outermost_heavy_atom_ang": 0.0, "binding_energy_eV": {"r²SCAN": 227.57, "RPBE": 227.58, "PBEsol": 227.57}, "shifts": [{"from": "the substrate's own line", "eV": {"r²SCAN": -0.32, "RPBE": -0.31, "PBEsol": -0.33}, "initial-state_part_in_r²SCAN_eV": -0.28, "final-state_part_in_r²SCAN_eV": -0.04}], "in_r²SCAN": {"bader_charge_without_and_with_the_hole_e": [0.13, -0.36], "range_of_the_like_atoms'_initial-state_shifts_from_this_one_eV": [0.0, 0.11], "correction_for_the_hole's_images_already_included_eV": 0.0}}, {"line": "Mo 3d5/2", "atom": "Mo12", "which_is": "surface Mo bonded to H and 10 Mo, and to C of the species", "atoms_like_it_with_itself": 2, "bond_lengths_ang": {"H": [1.99], "Mo": "2.68 to 3.19", "species C": [2.46]}, "height_over_the_clean_face's_outermost_heavy_atom_ang": 0.1, "binding_energy_eV": {"r²SCAN": 227.82, "RPBE": 227.8, "PBEsol": 227.8}, "shifts": [{"from": "the substrate's own line", "eV": {"r²SCAN": -0.08, "RPBE": -0.09, "PBEsol": -0.09}, "initial-state_part_in_r²SCAN_eV": 0.03, "final-state_part_in_r²SCAN_eV": -0.11}], "in_r²SCAN": {"bader_charge_without_and_with_the_hole_e": [0.29, -0.16], "correction_for_the_hole's_images_already_included_eV": 0.0}}], "agreement_of_the_functionals": {"shifts_whose_sign_they_agree_on": 9, "shifts_whose_sign_they_disagree_on": 0, "other_shifts_within_0.1_eV_of_zero_in_one_or_more": 3, "their_mean_span": "0.14 eV, or 24% of the shifts' mean size"}, "clean_face's_top_atoms'_binding_energies_in_r²SCAN_eV": ["Mo bonded to 10 Mo, 0.0 Å deep: 227.71", "Mo bonded to 14 Mo, 2.1 Å deep: 228.03"], "structure": {"about": "In Å, with z along the outward normal. The atoms with lines are numbered, and the rest of the species and the slab's nearest atoms follow.", "cell_ang": [[12.963, 0.0, 0.0], [-6.1, 11.862, 0.0], [0.0, 0.0, 24.0]], "atoms": ["Si1 0.00 0.00 0.00", "N2 1.38 1.22 0.27", "C3 2.80 0.91 -0.02", "N4 -0.55 -0.48 1.55", "C5 -1.97 -0.59 1.89", "C6 1.06 2.20 1.34", "C7 -2.48 -2.02 1.96", "C8 1.34 3.67 1.09", "Mo9 1.26 1.54 -1.92", "Mo10 4.32 4.76 -2.01", "Mo11 0.82 -1.30 -1.98", "Mo12 3.90 2.01 -1.92", "H 1.14 -1.25 -0.20", "H -1.19 1.25 -0.14", "C 0.25 -0.67 3.91", "C 0.38 -1.13 2.46", "H 0.33 0.42 3.98", "H -0.70 -0.97 4.34", "H 1.05 -1.11 4.51", "H 1.40 -0.91 2.11", "H 0.28 -2.22 2.41", "H -2.17 -0.08 2.84", "H -2.53 -0.05 1.12", "H -2.00 -2.60 2.76", "H -2.29 -2.55 1.01", "H -3.56 -2.03 2.13", "C 3.78 1.40 1.05", "H 3.47 1.04 2.04", "H 3.88 2.48 1.10", "H 4.76 0.99 0.84", "H 2.88 -0.22 0.03", "H -0.01 2.09 1.53", "H 1.55 1.88 2.26", "H 2.39 3.91 0.96", "H 0.77 4.03 0.21", "H 0.96 4.26 1.92", "Mo -1.42 0.92 -1.91", "H 3.27 3.63 -0.94", "Mo 3.49 -0.64 -1.95", "Mo 1.60 4.23 -1.95", "Mo 5.43 3.65 -4.14", "Mo 3.15 5.81 -4.14", "Mo 2.01 -2.30 -4.15", "Mo 0.45 -3.95 -1.99", "Mo 6.96 5.26 -1.99", "Mo 4.67 7.42 -1.99", "Mo 0.08 2.56 -4.13", "Mo 5.03 0.95 -4.13", "Mo 2.38 0.40 -4.12", "Mo -0.28 -0.12 -4.15", "Mo 2.75 3.11 -4.12", "Mo -1.85 -1.78 -1.98", "Mo 6.57 2.57 -2.01", "Mo -1.06 3.66 -2.03", "Mo -0.67 -2.83 -4.14", "Mo 5.82 6.35 -4.15", "Mo 3.14 -3.37 -2.02", "Mo 6.19 -0.11 -2.00", "Mo 2.01 6.92 -2.01", "Mo -0.67 6.35 -2.00"]}, "run_times": ["the ground state of a slab in VASP, in PBEsol and then RPBE and then r²SCAN (121 atoms): 4,721 s on 16 vCPUs (AMD EPYC).", "a core hole of a slab in VASP, in PBEsol and then RPBE and then r²SCAN, 12 runs (121 atoms): 6,356 to 12,066 s each on 16 vCPUs (AMD EPYC, Intel Xeon)."]}